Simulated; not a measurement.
{"formula": "Hf2ZrSi2", "space_group": "P4/mbm", "property": "optical response and colour of a metal", "method": {"name": "r²SCAN", "program": "dft", "known_error": "In our tests on 21 metals, its reflectance near 633 nm missed the measured one by 4 percentage points in the median, but by 19 to 28 in copper, TiN and AuAl₂, and in an earlier test by 38 in VN."}, "notes": ["The spectrum is that of independent particles, without local fields or spin–orbit coupling. The free electrons' damping isn't calculated, but taken as 0.1 eV. The transitions between bands are smeared by 0.1 eV, and their lifetimes, which would smooth peaks and dips, are left out.", "A reflectance is a flat surface's at normal incidence, and the colour is that of its mirror reflection in daylight. They and ε are means over polarisations. The film is free-standing and has that mean ε, and the sunlight is AM1.5G. The sphere is far smaller than the wavelength, and a value for a range is a mean over photon energy.", "The lowest plasmon is taken as the first energy at which ε₁ rises through zero with an ε₂ under 2, or under 5 if that zero is sharp. The strongest peak of energy loss can lie far higher. Over 8 eV ε₁ often grazes zero, so the plasmon can be many eV wide, and another zero could have counted. Its energy hasn't been tested against measurement."], "values": {"unscreened_plasma_energy_of_free_electrons_eV": 3.73, "least_unscreened_plasma_energy_over_polarisations_eV": 3.52, "polarisation_of_plasmon_and_onset": "along c", "lowest_plasmon_eV": 18.23, "interband_onset_eV": null, "reflectance_percent": {"450 nm": 44, "550 nm": 48, "633 nm": 51, "650 nm": 51}, "permittivity_at_633_nm": {"ε1": 3.5, "ε2": 19}, "interband_ε2": {"0.5 eV": 57, "0.75 eV": 34, "1 eV": 26, "1.25 eV": 18, "1.5 eV": 19, "2 eV": 19, "3 eV": 13, "5 eV": 12}, "colour_CIELAB": {"L*": 75, "a*": 1, "b*": 4, "C*": 4}, "sunlight_absorbed_by_an_opaque_piece_percent": 47, "daylight_through_a_10_nm_film_percent": 26, "width_of_hyperbolic_range_eV": 0.0, "absorption_of_a_small_sphere_in_water_um2_per_um3": {"400 to 700 nm": 14, "700 to 1350 nm": 6.0}, "mean_interband_ε2_from_800_to_2500_nm": 28}, "structure": {"cell": {"a": 7.053, "c": 3.657}, "sites": [["Hf", "4g", 0.1737, 0.6737, 0], ["Zr", "2b", 0, 0, 0.5], ["Si", "4h", 0.3775, 0.8775, 0.5]], "relaxed_in": "r²SCAN", "starting_structure": "a calculated one from the Open Quantum Materials Database"}, "ground_state": {"method": "r²SCAN", "program": "dft", "energy_above_hull_meV_per_atom": 23, "magnetic_order": "none"}, "notes_on_the_results": {"notes": ["The free electrons' plasma energy is 3.73 eV (3.5 across c and 4.1 along c). The plasmon is given for light polarised along c, where the crystal conducts best. That polarisation's ε₁ first rises through zero at 1.21 eV, but with an ε₂ of 17 that is too damped to count as a plasmon. The lowest zero that is sharp, or has little loss, is the plasmon at 18.23 eV.", "For light polarised along c, the ε₂ of the transitions between bands is already over 1 at 0.3 eV, the lowest energy that is looked at, so no onset is given. A clear window, in which it stays under 1 just above the plasmon, is looked for only where the plasmon lies under 5 eV.", "At 633 nm, depending on the polarisation, it reflects 52% across c and 48% along c, a contrast of 3 points by the unrounded values.", "The absorption of a small sphere of it in water has no strong, clear peak between 0.5 and 5 eV, but rises to 40 μm² per μm³ by 5 eV. The sphere's plasmon needs ε₁ near −3.5 and a small ε₂.", "From 5.64 eV to 6.06 eV, ε₁ is negative for one polarisation and positive for another, and that is the widest of several such stretches. But to count as hyperbolic it has to be larger in size than ε₂ in both, and no such range is 0.05 eV wide. Within that stretch it comes nearest at 5.78 eV, where ε is 0.57 + 9.4i across c and −0.61 + 9.7i along c."]}, "run_times": {"this_property": ["r²SCAN single point with independent-particle optics (10 atoms, 350 k-points, 175-point k-mesh for the optics, 158 bands, k·p interpolation between the k-points): 77 s on 4 vCPUs (AMD EPYC)."]}}